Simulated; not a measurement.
{"formula": "PdSeO3", "space_group": "P2_1/m", "property": "Seebeck coefficient against doping and temperature", "of": {"carriers": "electrons"}, "method": {"name": "Boltzmann equation at a constant relaxation time, on HSE06's bands with spin–orbit coupling, as our own script fitted them to its levels and r²SCAN's", "program": "The DFT code and BoltzTraP2 26.3.1"}, "notes": ["BoltzTraP2 interpolated the bands from 263 k-points that symmetry leaves distinct, and misses further points near the edges by about 1 meV.", "Each mass is that of one parabolic band with as many electrons and the same conductivity or Seebeck coefficient.", "The values without an axis are for grains of all orientations side by side. In so low a symmetry the axes are the conductivity's principal ones, which are found anew at each doping and temperature.", "While one sign of carrier conducts, the coefficient depends on how the relaxation time changes with energy, and not on its length. The second set of values has scattering in proportion to the density of states, which in doped crystals missed measurements by more, nearly always falling short, and sometimes had the wrong sign.", "Doping only moves the Fermi level in the static crystal's bands, which is crude at 10²¹ per cm³. Phonon drag and polarons are left out, and whether the crystal can be so doped or so heated isn't calculated.", "The remaining notes are on the crystal's structure and ground state.", "In our tests on compounds of Rh, Ir, Pd, Pt or Au with oxygen or a halogen, the gap in r²SCAN+rVV10 was typically 30 to 50% narrower than HSE06's, which may itself be too wide."], "caution": "Some of these results are doubtful; see the notes after them.", "values": {"net_doping_per_cm3": [1e+18, 1e+19, 1e+20, 1e+21], "seebeck_coefficient_microvolt_per_K": {"300 K": [-571, -374, -191, -88], "600 K": [-699, -501, -309, -151], "900 K": [-766, -568, -372, -191]}, "seebeck_coefficient_with_scattering_by_density_of_states_microvolt_per_K": {"300 K": [-502, -305, -121, -16], "600 K": [-606, -409, -217, -77], "900 K": [-681, -483, -289, -127]}, "seebeck_coefficient_by_axis_microvolt_per_K": {"best conducting": {"300 K": [-573, -376, -194, -88], "600 K": [-700, -503, -310, -150], "900 K": [-766, -567, -371, -188]}, "second": {"300 K": [-564, -367, -182, -93], "600 K": [-695, -497, -306, -158], "900 K": [-769, -571, -375, -198]}, "third": {"300 K": [-578, -382, -198, -73], "600 K": [-695, -497, -304, -143], "900 K": [-766, -568, -372, -194]}}, "conductivity_over_relaxation_time_1e18_per_ohm_m_s": {"300 K": [0.02, 0.2, 1.9, 13], "600 K": [0.015, 0.15, 1.5, 12], "900 K": [0.013, 0.13, 1.2, 11]}, "conductivity_over_relaxation_time_by_axis_1e18_per_ohm_m_s": {"best conducting": {"300 K": [0.04, 0.4, 3.8, 28], "600 K": [0.031, 0.31, 3.0, 26], "900 K": [0.026, 0.26, 2.5, 23]}, "second": {"300 K": [0.016, 0.16, 1.4, 8.5], "600 K": [0.011, 0.11, 1.1, 8.8], "900 K": [0.0096, 0.096, 0.94, 8.5]}, "third": {"300 K": [0.0041, 0.04, 0.39, 2.7], "600 K": [0.0031, 0.031, 0.3, 2.4], "900 K": [0.0025, 0.025, 0.25, 2.2]}}, "fermi_level_above_the_conduction_band_bottom_eV": {"300 K": [-0.11, -0.05, 0.02, 0.14], "600 K": [-0.29, -0.17, -0.04, 0.11], "900 K": [-0.49, -0.31, -0.13, 0.07]}, "conductivity_mass_in_electron_masses": {"300 K": [1.4, 1.4, 1.5, 2.2], "600 K": [1.9, 1.9, 1.9, 2.3], "900 K": [2.2, 2.2, 2.3, 2.5]}, "seebeck_mass_in_electron_masses": {"300 K": [1.8, 1.8, 1.9, 3.1], "600 K": [2.5, 2.5, 2.5, 3.1], "900 K": [2.8, 2.8, 2.8, 3.0]}, "highest_power_factor_over_relaxation_time_1e10_W_per_m_K2_s": {"300 K": 10, "600 K": 28, "900 K": 41}, "doping_at_that_power_factor_per_cm3": {"300 K": 1e+21, "600 K": 1e+21, "900 K": 1e+21}, "seebeck_coefficient_at_that_power_factor_microvolt_per_K": {"300 K": -88, "600 K": -151, "900 K": -191}, "with_a_coefficient_of_at_least_100_microvolt_per_K": {"highest_power_factor_over_relaxation_time_1e10_W_per_m_K2_s": {"300 K": 8.6}, "doping_at_that_power_factor_per_cm3": {"300 K": 6e+20}, "seebeck_coefficient_at_that_power_factor_microvolt_per_K": {"300 K": -100}}, "gap_of_these_bands_eV": 2.8}, "structure": {"cell": {"a": 3.87, "b": 6.385, "c": 6.112, "beta": 96.4}, "sites": [["Pd", "2a", 0, 0, 0], ["Se", "2e", 0.4376, 0.25, 0.6696], ["O", "2e", 0.2926, 0.25, 0.9411], ["O", "4f", 0.2966, 0.5395, 0.2901]], "relaxed_in": "r²SCAN+rVV10", "starting_structure": "a measured one from the Crystallography Open Database"}, "ground_state": {"method": "r²SCAN+rVV10", "program": "dft", "energy_above_hull_meV_per_atom": 5, "magnetic_order": "none"}, "notes_on_the_results": {"notes": ["The bands are r²SCAN's, corrected by a fit to HSE06's own levels at 44 k-points. Near the edges the fit misses a point that is left out of it by about 5 meV, on average.", "The bands have a gap of 2.80 eV, against a gap of 1.34 eV in r²SCAN with spin–orbit coupling.", "Within 0.3 eV of their bottom, the conduction bands have minima at Γ (one valley) and at the zone-boundary point k = (0, 0.5, 0) (one valley, 0.13 eV higher). Here k is in the reciprocal axes of the conventional cell. Valleys with a barrier of under 15 meV between them count as one.", "The highest power factor is sought among the dopings of 10¹⁷ to 10²¹ per cm³ that give the coefficient the carriers' own sign, and leave the Fermi level within 0.5 eV of the gap. At 300, 600 and 900 K it is still rising at one of those limits. At 300 K its coefficient is under 100 μV/K in size, so the carriers' own conduction of heat would leave a poor thermoelectric."], "on_the_method": {"known_error": "In our only tests with gaps over 1 eV in r²SCAN, on three oxides and TiCoSb, whose gaps reach 2.2 eV, it fell short of all 14 measured coefficients, typically by a third."}}, "run_times": {"this_property": ["r²SCAN single point, 2 runs (10 atoms): 4 s (60 k-points) and 9 s (240 k-points) on 4 vCPUs (Intel Xeon 6975P-C).", "r²SCAN single point with band energies, 3 runs (10 atoms, 60 k-points): from 6 s (bands at 29 k-points) to 31 s (bands at 144 k-points) on 4 vCPUs (Intel Xeon), summing to 49 s.", "r²SCAN+SOC single point with band energies, 6 runs (10 atoms, 60 k-points): from 10 s (bands at 5 k-points) to 26 s (bands at 129 k-points) on 16 vCPUs (AMD EPYC), summing to 1.7 min.", "Gaussian-process model of a hybrid's correction to the bands, 3 runs: 1 s each on 4 vCPUs (Intel Xeon), summing to 3 s.", "HSE06+SOC single point with band energies, 2 runs (10 atoms, 36 k-points, light settings): 88 s (bands at 12 k-points) and 2.3 min (bands at 18 k-points) on 16 vCPUs (AMD EPYC).", "BoltzTraP2, band interpolation and Boltzmann transport (10 atoms, 6 bands, 263 irreducible k-points): 5 s on 4 vCPUs (Intel Xeon).", "BoltzTraP2, band interpolation and search for valleys (10 atoms, 6 bands, 263 irreducible k-points): 3 s on 4 vCPUs (AMD EPYC).", "Together these used 92 vCPU-minutes."]}}